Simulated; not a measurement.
{"formula": "C10H2Ag4O8", "space_group": "P2_1/c", "property": "spin–orbit splittings at the band edges", "method": {"name": "r²SCAN with spin–orbit coupling", "program": "dft", "known_error": "In our tests on 11 semiconductors with no atom heavier than tellurium, r²SCAN's split-off energies were typically 5% under the measured ones (in Carrier and Wei, arXiv:cond-mat/0403409), while its gaps are usually too narrow, and its spin splittings have had only one test against measurement (Sakano et al., arXiv:1205.3005)."}, "notes": ["The bands, and so the gap, were made self-consistent with spin–orbit coupling, with no atom moved.", "The crystal has an inversion, which with time reversal keeps every level twofold, so no band's spins are split.", "Coordinates of k are in the reciprocal axes of the conventional cell.", "The remaining notes are on the crystal's structure and ground state.", "r²SCAN+rVV10 puts Cu's and Ag's filled d levels too high, so such a compound's gap is typically 0.8 to 1.5 eV too narrow, and can close."], "caution": "The crystal's structure or ground state is in some doubt; see the notes after the results.", "values": {"r²SCAN_gap_without_the_coupling_eV": 2.29, "r²SCAN_gap_with_the_coupling_eV": 2.27, "valence_top_at": "zone-boundary point k = (0.5, 0, 0)", "conduction_bottom_at": "near k = (0, 0.42, 0)", "valence_spin_splitting_meV": 0, "valence_spin_splitting_coefficient_α_eV_Å": 0, "conduction_spin_splitting_meV": 0, "conduction_spin_splitting_coefficient_α_eV_Å": 0}, "structure": {"cell": {"a": 8.353, "b": 6.134, "c": 10.649, "beta": 87.43}, "sites": [["Ag", "4e", 0.0797, 0.0484, 0.2115], ["Ag", "4e", 0.1472, 0.6669, 0.0651], ["H", "4e", 0.379, 0.1948, 0.6247], ["C", "4e", 0.193, 0.1689, 0.9377], ["C", "4e", 0.3248, 0.6994, 0.3007], ["C", "4e", 0.3504, 0.0798, 0.9721], ["C", "4e", 0.4196, 0.5905, 0.3998], ["C", "4e", 0.4308, 0.1692, 0.0719], ["O", "4e", 0.1011, 0.2407, 0.5215], ["O", "4e", 0.1571, 0.1479, 0.8247], ["O", "4e", 0.2158, 0.6724, 0.8432], ["O", "4e", 0.357, 0.66, 0.1872]], "relaxed_in": "r²SCAN+rVV10", "starting_structure": "a measured one from the Crystallography Open Database"}, "ground_state": {"method": "r²SCAN+rVV10", "program": "dft", "energy_above_hull_meV_per_atom": 231, "magnetic_order": "none"}, "notes_on_the_results": {"notes": ["Without the coupling, neither edge is a threefold level that lies clear of the other bands, so no split-off energy is given.", "The remaining notes are on the crystal's structure and ground state.", "Its volume ends 5% smaller than in the measured structure from which it began."]}, "run_times": {"this_property": ["r²SCAN single point (48 atoms, 18 k-points): 13 s on 4 vCPUs (AMD EPYC).", "r²SCAN single point (48 atoms, 72 k-points): 18 s on 16 vCPUs (AMD EPYC).", "r²SCAN single point with band energies, 3 runs (48 atoms, 18 k-points): from 9 s (bands at 9 k-points) to 21 s (bands at 54 k-points) on 16 vCPUs (AMD EPYC), summing to 45 s.", "r²SCAN+SOC single point with band energies (48 atoms, 18 k-points, with a search for the band edges over many further k-points): 45 s on 16 vCPUs (AMD EPYC).", "Together these used 30 vCPU-minutes."]}}